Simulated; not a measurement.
{"formula": "SrPtIn6", "space_group": "P4/mmm", "property": "relaxed structure and formation energy", "method": {"name": "r²SCAN", "program": "dft", "known_error": "On alloys and other crystals with few anions or none in our tests, it missed measured formation enthalpies by 0.05 eV per atom and volumes by 1.5% on average. Its competing phases and elements may have used any of our builds. Put on one zero, their energies agreed within 0.13 meV per atom in nine of ten, but about one magnetic run in fifty ended in another state."}, "notes": ["A learned potential took the relaxation's first steps, and DFT finished it. No distortion of lower symmetry was looked for, except any that an order of spins or orbitals brings, so the crystal may be unstable against one.", "The values with spin–orbit coupling rest on a further run, with no atom moved. All the others leave it out.", "The hull is built from a list of measured and predicted phases of these elements, in the same method. Most of those were relaxed by a learned potential and then loosely by DFT, which in a few left the potential's cell as it was.", "In our tests the cohesive energies of 22 transition metals missed by 0.4 eV per atom on average, and a compound carries its elements' errors in proportion.", "The states at the Fermi level are averaged over about 0.1 eV.", "A label such as In1 counts that element's sites, in the structure's order.", "The formation energy is relative to fcc Sr (ferromagnetic in r²SCAN, unlike the real metal; the moments lower that metal by about 8 meV per Sr atom), fcc Pt and tetragonal In.", "Our list of phases has no other structure of this formula, so none was compared."], "values": {"formation_energy_eV_per_atom": -0.477, "energy_above_hull_meV_per_atom": 5, "cohesive_energy_eV_per_atom": 3.21, "band_gap_eV": 0.0, "states_at_fermi_level_per_eV_per_atom": 0.31, "unenhanced_sommerfeld_coefficient_mJ_per_K2_per_mol_of_atoms": 0.73, "density_g_per_cm3": 7.79, "volume_Å3_per_atom": 25.88, "magnetic_order": "none", "formation_energy_with_spin_orbit_eV_per_atom": -0.475, "band_gap_with_spin_orbit_eV": 0.0, "states_at_fermi_level_with_spin_orbit_per_eV_per_atom": 0.31, "dimensions_of_bonding": 3, "is_polar": false, "nearest_neighbours_Å": {"In–In": 2.76, "Pt–In": 2.8, "Sr–In": 3.6}, "neighbours": {"Sr": "16 In (8 at 3.60 and 8 at 3.93 Å)", "Pt": "8 In at 2.80 Å [cube]", "In1": "5 In (1 at 2.76 and 4 at 2.94 Å) and 4 Sr at 3.60 Å", "In2": "2 Pt at 2.80 Å, 7 In (2 at 2.94, 1 at 3.04 and 4 at 3.33 Å) and 2 Sr at 3.93 Å"}, "lowest_mixture_of_other_formulas": [{"formula": "SrIn4", "space_group": "I4/mmm", "share_of_atoms": 0.625, "formation_energy_eV_per_atom": -0.407, "structure_is_from": "the Materials Project"}, {"formula": "PtIn2", "space_group": "Fm-3m", "share_of_atoms": 0.375, "formation_energy_eV_per_atom": -0.608, "structure_is_from": "the Materials Project"}], "energy_above_that_mixture_meV_per_atom": 5}, "structure": {"cell": {"a": 4.709, "c": 9.338}, "sites": [["Sr", "1a", 0, 0, 0], ["Pt", "1b", 0, 0, 0.5], ["In", "2h", 0.5, 0.5, 0.1478], ["In", "4i", 0, 0.5, 0.3371]], "relaxed_in": "r²SCAN", "before_relaxation": {"source": "a calculated one from the Open Quantum Materials Database", "space_group": "P4/mmm", "cell": {"a": 4.724, "c": 9.392}, "sites": [["Sr", "1a", 0, 0, 0], ["Pt", "1b", 0, 0, 0.5], ["In", "2h", 0.5, 0.5, 0.1471], ["In", "4i", 0, 0.5, 0.3362]]}}, "notes_on_the_results": {"notes": ["The relaxed crystal is itself among the listed phases, one from OQMD.", "No moments survive from a start with parallel spins."]}, "run_times": {"relaxation_and_ground_state": ["The learned potential PET-MAD, first guess at the structure, which DFT may not use (8 atoms): 22 s on 4 vCPUs (Intel Xeon).", "r²SCAN single point, 4 runs (8 atoms): from 7 s (192 k-points, light settings) to 15 s (432 k-points) on 4 vCPUs, summing to 43 s.", "r²SCAN relaxation (8 atoms, 192 k-points, 4 steps): 14 s on 4 vCPUs (Intel Xeon).", "r²SCAN single point with band energies (8 atoms, 216 k-points, bands at 121 k-points): 9 s on 16 vCPUs (AMD EPYC).", "r²SCAN single point with density of states (8 atoms, 108 k-points, 864-point k-mesh for the density of states): 14 s on 4 vCPUs (AMD EPYC).", "r²SCAN+SOC single point with density of states (8 atoms, 108 k-points, 864-point k-mesh for the density of states): 20 s on 16 vCPUs (AMD EPYC).", "Together these used 14 vCPU-minutes."]}}